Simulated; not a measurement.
{"formula": "KPtIO6", "space_group": "P312", "property": "effective masses", "method": {"name": "r²SCAN without spin–orbit coupling or phonons, as the bare bands' conductivity masses, averaged over each edge's carriers at 300 K", "program": "Our DFT code and BoltzTraP2 26.3.1"}, "notes": ["A carrier's mass is the harmonic mean over directions.", "The distance to the next band is the least at one k-point, among the states within 0.1 eV of the edge.", "Spin–orbit coupling on its heavy atoms can change the masses markedly.", "Values are capped at 50 mₑ. A heavier mass is only rough, and the interpolation's noise can make it far too light.", "Coordinates of k are in the reciprocal axes of the conventional cell.", "The remaining notes are on the crystal's structure and ground state.", "In our tests on compounds of Rh, Ir, Pd, Pt or Au with oxygen or a halogen, the gap in r²SCAN was typically 30 to 50% narrower than HSE06's, which may itself be too wide.", "With spin–orbit coupling a gap in r²SCAN is usually too narrow, so it needn't be nearer the real one than the gap without."], "caution": "Some of these results are doubtful; see the notes after them.", "structure": {"cell": {"a": 5.184, "c": 6.02}, "sites": [["K", "1a", 0, 0, 0], ["Pt", "1d", "1/3", "2/3", 0.5], ["I", "1f", "2/3", "1/3", 0.5], ["O", "6l", 0.3753, 0.0146, 0.6772]], "relaxed_in": "r²SCAN", "starting_structure": "a calculated one, made by putting other elements into a structure from the Materials Project or the Crystallography Open Database and relaxing it with the learned potential PET-OMat"}, "values": {"electron_mass_mₑ": 2.7, "electron_masses_by_direction_mₑ": {"in the ab plane": 1.8, "along c": "over 50"}, "electron_density_of_states_mass_mₑ": 7.0, "effective_density_of_conduction_states_at_300_K_per_cm3": 4.6e+20, "conduction_bottom_at": "near k = (0.67, −0.33, 0.19)", "distance_to_the_next_conduction_band_eV": 0.54, "hole_mass_mₑ": 12, "hole_masses_by_direction_mₑ": {"in the ab plane": 9.9, "along c": 22}, "hole_density_of_states_mass_mₑ": 24, "effective_density_of_valence_states_at_300_K_per_cm3": 3e+21, "valence_top_at": "M", "distance_to_the_next_valence_band_eV": 0.07}, "ground_state": {"method": "r²SCAN", "program": "our DFT code", "energy_above_hull_meV_per_atom": 0, "magnetic_order": "none"}, "repeats": [{"of": "a calculation of effective masses", "report": ["Carrier masses, on the structure that our DFT code relaxed, by BoltzTraP2 on VASP's bands in r²SCAN without spin–orbit coupling, whose gap is 2.60 eV. They are averaged over the carriers in all of a band edge's valleys at 300 K, with one relaxation time. Below, k is in the reciprocal axes of the conventional cell.", "Electrons, whose edge lies at a point near k = (0.67, −0.33, 0.2): 1.84 mₑ in the ab plane and 87 along c, with a harmonic mean of 2.74. Their density-of-states mass, with all bands and valleys, is 7.01 mₑ. At the edge's own wavevector, the next band lies 0.77 eV higher. Among the states within 0.1 eV of the edge, that vertical distance falls to about 0.53 eV.", "Holes, whose edge lies at M: 10.2 mₑ in the ab plane and 22.2 along c, with a harmonic mean of 12.5. Their density-of-states mass, with all bands and valleys, is 24.2 mₑ. At the edge's own wavevector, the next band lies 0.21 eV lower. Among the states within 0.1 eV of the edge, that vertical distance falls to about 0.07 eV.", "A mass over 50 mₑ is only rough, and the interpolation's noise can make it far too light.", "Each run chooses its own uniform k-mesh, which here has 448 points, so part of any difference from another run may be the mesh's."], "run_times": {"this_calculation": ["BoltzTraP2, band interpolation and Boltzmann transport (9 atoms, 5 bands, 302 irreducible k-points): 5 s on 4 vCPUs (AMD EPYC)."]}}], "notes_on_the_results": {"notes": ["Electrons, whose edge lies at a point near k = (0.67, −0.33, 0.19): 1.83 mₑ in the ab plane and 85 along c, with a harmonic mean of 2.72. Their density-of-states mass, with all bands and valleys, is 6.95 mₑ. At the edge's own wavevector, the next band lies 0.78 eV higher. Among the states within 0.1 eV of the edge, that vertical distance falls to about 0.54 eV.", "HSE06 puts the valence top near k = (0.25, 0.25, 0.01), so the holes' masses may differ from these."], "on_the_method": {"known_error": "We have no test on bands as narrow as its holes', whose masses depend strongly on the functional, and whose real carriers often hop as small polarons."}}, "run_times": {"this_property": ["Our DFT code, r²SCAN single point with band energies, 3 runs (9 atoms, 81 k-points): from 8 s (bands at 1 k-point) to 16 s (bands at 55 k-points) on 4 vCPUs (Intel Xeon), summing to 34 s.", "Our DFT code, r²SCAN single point with band energies, 3 runs (9 atoms, 81 k-points): from 9 s (bands at 320 k-points) to 22 s (bands at 279 k-points) on 16 vCPUs, summing to 42 s.", "BoltzTraP2, band interpolation and Boltzmann transport (9 atoms, 5 bands, 301 irreducible k-points): 9 s on 4 vCPUs (AMD EPYC).", "Together these used 14 vCPU-minutes."]}}